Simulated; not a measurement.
{"film": "densified amorphous SiO₂", "guest": "Au", "method": "Plane-wave PAW DFT in our DFT code, at Γ, in fixed periodic cells with one added atom of the guest. Many starts were proposed by a learned potential, and r²SCAN found every structure here, with a cutoff of 330 eV, coarse grids and a held total spin. Energies are single points at those structures, with a free spin and the program's search for lower electronic states, in r²SCAN, r²SCAN+rVV10 and PBEsol at 570 eV, and in HSE06 and DD-PBE0 at 510 eV. (The cutoffs are smooth, and the program's warnings quote their upper ends, 10% higher.) Another method may prefer another site, spin or path than r²SCAN's. DD-PBE0 is PBE0 with 1/ε∞ of exact exchange, here 0.43. A full shell with a wide gap was tested for a magnetic state only in r²SCAN. There is no spin–orbit coupling, and no thermal or zero-point term. A cell's highest filled and lowest empty Kohn–Sham levels are given where they lie at the guest, shifted for its images, which can put them outside the gap.", "cells": "The film is modelled by 5 periodic cells, with no surface, which were chosen from 12 for a low energy and a wide gap. Each was built from chosen groups, with no dangling bond, by Wooten, Winer and Weaire's bond switching on our own rough springs, at a chosen 2.7 g/cm³, so its chemistry is assumed, and a deposited film has more defects. The learned potential PET-MAD-S 1.6 then relaxed each, with or without a brief anneal, and kept whichever of 40 or more local disturbances lowered it, and r²SCAN+rVV10 relaxed it to zero stress. This record uses 2 of them.", "check_against_measurements": "We found no measured energy of solution or charge level to check these against. Ten ions' bonds in silica, two silicate glasses and As₂Se₃ were a mean of 3.7% from those in X-ray absorption, and mostly too long, which missed our mark of 3%. The measured ions have compensating charges nearby, which these lack, and six are in a glass of another composition.", "known_errors": "Cells scatter by a median 0.14 eV, and in 10 trials another seed's first search moved the stablest energy by a mean of 0.15 eV (each about 6% of a typical one), and at worst by 0.65 eV. In cells four times as large, 9 energies at charge +1 moved by a mean of 0.02 eV (about 1%), 16 at +2 by 0.10 eV (2%), and 10 at higher charges by 0.25 eV (5%), and at worst by 0.53 eV. About a tenth of charged sites have a potential that is centred away from the guest, and can be further off. VASP's r²SCAN, at the same structures, differed from 21 energies of solution by a mean of 0.04 eV (1.5%). A search twice as hard found a site over 0.1 eV lower for 16 of 81 charges, and ended that much higher for 3. Real films have rarer and deeper sites, and other defects, than a few small cells do, and their density may differ.", "film_alone": {"atoms_in_a_cell": {"Si": 40, "O": 80}, "density_g_per_cm3": 2.57, "r²SCAN_permittivity_at_Γ_as_a_median_of_three_cells": {"static": 4.32, "optical": 2.33}, "gap_at_Γ_eV": {"r²SCAN": 6.37, "r²SCAN+rVV10": 6.26, "PBEsol": 5.62, "HSE06": 7.54, "DD-PBE0": 10.23}}, "definitions": "An energy of solution is that of moving one atom from its own crystal (fcc Au, relaxed in each semilocal method on a dense mesh), or from the vacuum, to the lowest site found in a cell. Any electrons go to or from the middle of that method's gap. A real contact sets another Fermi level, and each eV higher adds the charge × 1 eV, so a negative energy needn't mean that the metal dissolves. A charge is the whole cell's, and needn't be the guest's oxidation state. Its images are corrected by Kumagai and Oba's scheme. Charges from −1 to +3 were tried. A learned potential relaxed over 100 starts in a cell, in its voids and its bonds, and at each charge r²SCAN relaxed the lowest few and some others. In cell 2 r²SCAN also started from low sites found there for Ag. The guest replaces no atom, so a slow reaction with the film could end lower. A charge has values only if r²SCAN leaves no loose electron, hole or spin in the film in at least half of the cells, though the film's own bonds may take up or give a pair of electrons. A level under 0 or over the gap lies in a band. Two of the film's atoms count as bonded up to 0.33 Å over their covalent radii's sum, unless both are Si, Ge, B or P and they share two or more N, O or C neighbours. A bond is listed as broken or made only if their distance also changes by over 0.5 Å, and a metal's contacts with metals, Si or Ge aren't listed.", "stablest_charge_at_mid-gap": {"r²SCAN": "+1", "r²SCAN+rVV10": "+1", "PBEsol": "+1", "HSE06": "+1", "DD-PBE0": "+1"}, "its_mean_energy_of_solution_eV": {"from_its_crystal": {"r²SCAN": 3.08, "r²SCAN+rVV10": 3.0, "PBEsol": 3.21}, "from_the_free_atom": {"r²SCAN": -0.35, "r²SCAN+rVV10": -0.82, "PBEsol": -0.52, "HSE06": -0.08, "DD-PBE0": -0.38}}, "references'_moments_μB": {"the_free_atom": 1.0}, "mean_charge_levels_over_the_valence_edge_eV": {"r²SCAN": {"+3/+2": -0.99, "+2/+1": -0.24, "+1/0": 3.3, "0/−1": 3.45}, "r²SCAN+rVV10": {"+3/+2": -0.99, "+2/+1": -0.22, "+1/0": 3.3, "0/−1": 3.42}, "PBEsol": {"+3/+2": -0.99, "+2/+1": -0.36, "+1/−1": 2.97}, "HSE06": {"+3/+2": -0.29, "+2/+1": 0.41, "+1/0": 4.21, "0/−1": 4.54}, "DD-PBE0": {"+3/+2": 0.93, "+2/+1": 1.84, "+1/0": 5.87, "0/−1": 6.32}}, "methods_agree_on": {"the_stablest_charge": true, "the_sign_from_its_crystal": true, "the_sign_from_the_free_atom": true}, "by_charge": {"−1": {"mean_from_its_crystal_eV": {"r²SCAN": 3.46, "r²SCAN+rVV10": 3.46, "PBEsol": 3.54}, "mean_from_the_free_atom_eV": {"r²SCAN": 0.03, "r²SCAN+rVV10": -0.36, "PBEsol": -0.19, "HSE06": 1.13, "DD-PBE0": 1.58}, "r²SCAN_lowest_sites": {"cell 1": {"from_its_crystal_eV": 3.74, "charge_correction_in_that_eV": 0.39, "film's_bonds_changed": "none", "neighbours_Å": "Si 2.32", "guest's_Bader_charge_e": -0.64, "cell's_moment_μB": 0, "highest_filled_level": {"over_the_film's_valence_edge_eV": 3.65, "share_on_the_guest": 0.57}, "atoms_within_3.6_Å_of_the_guest_xyz": "Si 2.19 -0.66 -0.36; O -2.07 1.47 0.99; O -0.81 -0.01 2.69; O 1.89 -0.66 -2.08; O 2.43 -0.80 1.39; Si -1.04 1.53 2.26; O -0.21 -2.30 -1.93; O 0.28 2.39 1.93; Si 0.61 -1.20 -2.83; O -0.42 -0.01 -3.30; O 3.32 0.55 -0.53; O -2.09 2.22 -1.61; Si -2.97 1.83 -0.32; O 2.72 -2.26 -0.50"}, "cell 2": {"from_its_crystal_eV": 3.17, "charge_correction_in_that_eV": 0.23, "film's_bonds_changed": {"broken": {"Si–O": 2}, "made": {"Si–O": 2}}, "neighbours_Å": "Si 2.22, O 2.25", "guest's_Bader_charge_e": -0.61, "cell's_moment_μB": 0, "highest_filled_level": {"over_the_film's_valence_edge_eV": 2.43, "share_on_the_guest": 0.59}, "atoms_within_3.6_Å_of_the_guest_xyz": "Si 1.47 -1.29 1.05; O -1.76 1.17 -0.78; O -2.04 1.25 1.73; O 1.27 2.66 0.36; O 0.54 -2.59 1.50; O 0.81 -1.89 -2.36; Si -1.57 1.30 -2.39; O -1.30 -0.23 -2.91; O 1.99 -0.61 2.45; Si -2.90 1.46 0.38; O 2.96 -1.52 0.33; Si 2.46 2.26 -0.67; O -2.15 -2.61 0.69; O 3.32 1.04 -0.08; O 2.10 1.84 -2.19; O -0.26 0.15 3.55; O -0.31 2.19 -2.84"}}}, "0": {"mean_from_its_crystal_eV": {"r²SCAN": 3.19, "r²SCAN+rVV10": 3.17, "PBEsol": 3.58}, "mean_from_the_free_atom_eV": {"r²SCAN": -0.24, "r²SCAN+rVV10": -0.65, "PBEsol": -0.16, "HSE06": 0.35, "DD-PBE0": 0.37}, "r²SCAN_lowest_sites": {"cell 1": {"from_its_crystal_eV": 3.36, "film's_bonds_changed": "none", "neighbours_Å": "none (the nearest is O at 2.62)", "guest's_Bader_charge_e": 0.02, "cell's_moment_μB": 1.0, "guest's_Hirshfeld_moment_μB": 0.64, "highest_filled_level": {"over_the_film's_valence_edge_eV": 3.33, "share_on_the_guest": 0.62}, "lowest_empty_level": {"over_the_film's_valence_edge_eV": 4.26, "share_on_the_guest": 0.61}, "atoms_within_3.6_Å_of_the_guest_xyz": "O -2.34 -0.92 0.76; O 1.94 1.22 -1.63; O 1.59 2.38 0.68; O 0.90 -2.02 2.00; O 2.39 -1.79 -0.13; O -1.68 -2.07 -1.66; O -1.84 1.09 2.39; Si -2.81 -1.40 -0.73; Si 0.77 2.09 -2.40; O -0.50 1.33 -3.04; Si 2.71 1.94 -0.39; O 0.13 3.11 -1.30; Si -3.01 0.22 1.72; Si 0.46 3.44 0.25; O -0.69 3.25 1.36"}, "cell 2": {"from_its_crystal_eV": 3.02, "film's_bonds_changed": "none", "neighbours_Å": "none (the nearest is O at 3.00)", "guest's_Bader_charge_e": 0.04, "cell's_moment_μB": 1.0, "guest's_Hirshfeld_moment_μB": 0.73, "highest_filled_level": {"over_the_film's_valence_edge_eV": 2.73, "share_on_the_guest": 0.71}, "lowest_empty_level": {"over_the_film's_valence_edge_eV": 3.77, "share_on_the_guest": 0.7}, "atoms_within_3.6_Å_of_the_guest_xyz": "O -0.26 -2.65 -1.38; O 0.37 -0.77 3.08; O 0.45 3.16 0.15; O -1.56 2.24 1.72; O 2.46 0.69 2.03; O -3.34 -0.27 0.02; O -0.50 -0.68 -3.28; O 2.43 -0.55 -2.38; Si 1.99 -0.59 2.88; O 1.41 1.87 -2.72"}}}, "+1": {"mean_from_its_crystal_eV": {"r²SCAN": 3.08, "r²SCAN+rVV10": 3.0, "PBEsol": 3.21}, "mean_from_the_free_atom_eV": {"r²SCAN": -0.35, "r²SCAN+rVV10": -0.82, "PBEsol": -0.52, "HSE06": -0.08, "DD-PBE0": -0.38}, "r²SCAN_lowest_sites": {"cell 1": {"from_its_crystal_eV": 3.13, "charge_correction_in_that_eV": 0.35, "film's_bonds_changed": "none", "neighbours_Å": "O 2.05, O 2.08", "guest's_Bader_charge_e": 0.57, "cell's_moment_μB": 0, "highest_filled_level": {"over_the_film's_valence_edge_eV": -0.09, "share_on_the_guest": 0.69}, "lowest_empty_level": {"over_the_film's_valence_edge_eV": 4.45, "share_on_the_guest": 0.44}, "atoms_within_3.6_Å_of_the_guest_xyz": "O -0.29 -1.50 1.37; O 0.64 1.23 -1.56; Si 2.14 0.51 -1.82; O 1.94 -1.08 -1.99; O 0.11 2.98 0.18; O -2.10 0.11 2.24; O -0.07 -2.96 -0.84; Si 0.15 -2.99 0.74; Si 0.05 2.79 -1.42; O 3.01 0.83 -0.51; Si -1.14 -1.06 2.77; O -2.17 0.50 -2.82"}, "cell 2": {"from_its_crystal_eV": 3.02, "charge_correction_in_that_eV": 0.35, "film's_bonds_changed": "none", "neighbours_Å": "O 2.08, O 2.09", "guest's_Bader_charge_e": 0.56, "cell's_moment_μB": 0, "highest_filled_level": {"over_the_film's_valence_edge_eV": -0.4, "share_on_the_guest": 0.68}, "lowest_empty_level": {"over_the_film's_valence_edge_eV": 4.08, "share_on_the_guest": 0.46}, "atoms_within_3.6_Å_of_the_guest_xyz": "O -0.91 1.48 1.14; O 0.69 -1.53 -1.24; Si 0.21 -2.93 -0.46; O -1.64 2.20 -1.23; O 0.83 -2.73 1.04; Si -1.29 2.82 0.17; Si 1.79 -1.15 -2.50; O 0.94 2.30 -2.15; O -1.41 -3.02 -0.31; Si -1.02 1.55 2.81; O 1.08 -0.01 -3.34; Si 0.22 1.34 -3.27; O -1.36 0.87 -3.18"}}}, "+2": {"mean_from_its_crystal_eV": {"r²SCAN": 6.51, "r²SCAN+rVV10": 6.35, "PBEsol": 6.39}, "mean_from_the_free_atom_eV": {"r²SCAN": 3.08, "r²SCAN+rVV10": 2.53, "PBEsol": 2.65, "HSE06": 3.29, "DD-PBE0": 2.89}, "r²SCAN_lowest_sites": {"cell 1": {"from_its_crystal_eV": 6.69, "charge_correction_in_that_eV": 1.42, "film's_bonds_changed": "none", "neighbours_Å": "O 2.10, O 2.13, O 2.50, O 2.53, O 2.62", "guest's_Bader_charge_e": 1.04, "cell's_moment_μB": 1.0, "guest's_Hirshfeld_moment_μB": 0.57, "lowest_empty_level": {"over_the_film's_valence_edge_eV": -0.58, "share_on_the_guest": 0.56}, "atoms_within_3.6_Å_of_the_guest_xyz": "O -1.07 -0.47 -1.75; O 1.42 0.76 1.40; O -0.52 -2.44 0.16; O -1.12 2.26 0.11; O 0.95 1.13 -2.16; O -2.32 0.35 1.25; O 2.61 -0.72 -0.34; Si 2.70 -0.36 1.25; Si -0.15 0.28 -2.99; Si -1.87 1.89 1.53; O -0.67 1.78 2.64; O 1.26 -2.51 -1.72; Si 0.94 1.91 2.60; Si -2.74 -0.89 -1.87; Si -0.04 -3.29 -1.20; O 1.19 3.24 -0.68"}, "cell 2": {"from_its_crystal_eV": 6.33, "charge_correction_in_that_eV": 1.3, "film's_bonds_changed": {"broken": {"Si–O": 2}, "made": {"Si–O": 2}}, "neighbours_Å": "O 2.06, O 2.27, O 2.33, O 2.36", "guest's_Bader_charge_e": 1.02, "cell's_moment_μB": 1.0, "guest's_Hirshfeld_moment_μB": 0.56, "highest_filled_level": {"over_the_film's_valence_edge_eV": -0.56, "share_on_the_guest": 0.45}, "lowest_empty_level": {"over_the_film's_valence_edge_eV": 0.65, "share_on_the_guest": 0.55}, "atoms_within_3.6_Å_of_the_guest_xyz": "O 1.56 -0.84 -1.06; O -1.76 0.62 1.29; O 0.73 -1.69 1.43; O -0.63 1.25 -1.90; O 1.78 0.57 1.85; O -1.82 -1.12 -1.78; O 1.95 1.64 -1.47; O -0.20 -2.97 -0.75; Si 2.66 0.17 -1.63; Si 1.92 -0.99 2.30; Si -1.78 0.29 -2.60; Si 0.71 2.10 -2.38; Si 0.33 -3.15 0.76; Si -1.78 2.22 1.81; O -1.30 3.11 0.57; Si -2.81 -0.58 1.88; Si -1.12 -2.60 -2.04"}}}, "+3": {"mean_from_its_crystal_eV": {"r²SCAN": 10.69, "r²SCAN+rVV10": 10.47, "PBEsol": 10.18}, "mean_from_the_free_atom_eV": {"r²SCAN": 7.26, "r²SCAN+rVV10": 6.65, "PBEsol": 6.45, "HSE06": 7.35, "DD-PBE0": 7.07}, "r²SCAN_lowest_sites": {"cell 1": {"from_its_crystal_eV": 11.17, "charge_correction_in_that_eV": 3.09, "film's_bonds_changed": {"broken": {"Si–O": 1}, "made": {"Si–O": 1}}, "neighbours_Å": "O 1.93, O 2.15, O 2.17, O 2.30", "guest's_Bader_charge_e": 1.28, "cell's_moment_μB": 0, "lowest_empty_level": {"over_the_film's_valence_edge_eV": -1.49, "share_on_the_guest": 0.44}, "atoms_within_3.6_Å_of_the_guest_xyz": "O 1.13 1.43 -0.63; O -0.20 1.20 1.78; O -1.21 -1.68 0.65; O 0.09 -0.66 -2.20; O 1.62 -2.30 -0.40; Si 2.72 0.97 -0.48; O 2.88 0.42 1.04; O -2.37 -1.26 -1.54; Si -2.75 -1.58 0.00; Si -0.76 -2.17 2.21; O -1.35 2.89 0.26; O 0.82 -2.38 2.05; Si -0.32 2.92 1.47; O 2.94 -0.26 -1.50; Si -1.30 -1.54 -2.66; Si -0.52 0.55 3.34; O -1.16 -0.90 3.10; O -3.40 -0.28 0.61"}, "cell 2": {"from_its_crystal_eV": 10.21, "charge_correction_in_that_eV": 3.04, "film's_bonds_changed": {"broken": {"Si–O": 2}, "made": {"Si–O": 2}}, "neighbours_Å": "O 1.97, O 2.07, O 2.09, O 2.22", "guest's_Bader_charge_e": 1.31, "cell's_moment_μB": 0, "lowest_empty_level": {"over_the_film's_valence_edge_eV": -1.0, "share_on_the_guest": 0.44}, "atoms_within_3.6_Å_of_the_guest_xyz": "O 1.50 -0.75 -1.03; O 0.64 -1.44 1.34; O -0.59 1.15 -1.65; O -1.70 0.67 1.26; O 1.77 0.71 1.87; O -1.93 -1.10 -1.72; O 1.94 1.72 -1.33; O -0.27 -2.89 -0.71; Si 1.88 -0.83 2.34; Si 2.68 0.28 -1.56; Si -1.85 0.32 -2.49; Si 0.29 -3.05 0.78; Si 0.70 2.14 -2.26; Si -1.73 2.30 1.84; Si -2.80 -0.50 1.91; Si -1.20 -2.56 -2.01; O -1.22 3.22 0.63"}}}}, "run_times": ["the guest's starting places, by geometry alone, 2 runs: 12 s each on 4 vCPUs (AMD EPYC 9755).", "relaxations with a learned potential, and not DFT, 20 runs (121 atoms): 3 to 23 s each on one shared H100.", "relaxations at each charge, in r²SCAN at the searches' cutoff, in our DFT code, 2 runs (121 atoms): 91 to 103 s each on one H100.", "single points in r²SCAN, then r²SCAN+rVV10, then PBEsol, with the search for lower states, in our DFT code, 12 runs (120 to 121 atoms): 51 to 287 s each on 8 vCPUs (AMD EPYC, AMD EPYC 9755).", "single points in HSE06, then DD-PBE0, with the search for lower states, in our DFT code, 2 runs (120 atoms): 13 to 21 s each on one H200.", "relaxations of the film with the guest taken out, in r²SCAN at the searches' cutoff, in our DFT code, 3 runs (120 atoms): 133 to 351 s each on 4 vCPUs (AMD EPYC 9755).", "single points in r²SCAN, with the search for lower states, in our DFT code, 3 runs (120 atoms): 66 to 133 s each on 8 vCPUs (AMD EPYC 9755).", "single points in HSE06, then DD-PBE0, with the search for lower states, in our DFT code, 10 runs (121 atoms): 15 to 37 s each on one H100.", "relaxations at each charge, in r²SCAN at the searches' cutoff, in our DFT code, 5 runs (121 atoms): 39 to 427 s each on 4 vCPUs (AMD EPYC 9755).", "the free atom in r²SCAN, in our DFT code (1 atoms): 26 s on 8 vCPUs (AMD EPYC).", "the free atom in r²SCAN+rVV10, in our DFT code (1 atoms): 33 s on 8 vCPUs (AMD EPYC).", "the free atom in PBEsol, in our DFT code (1 atoms): 16 s on 8 vCPUs (AMD EPYC).", "the free atom in HSE06, in our DFT code (1 atoms): 22 s on 8 vCPUs (AMD EPYC).", "the free atom in DD-PBE0, in our DFT code (1 atoms): 36 s on 8 vCPUs (AMD EPYC 9755).", "the guest's own crystal, relaxed in r²SCAN, in our DFT code (1 atoms): 10 s on 8 vCPUs (AMD EPYC).", "the guest's own crystal, relaxed in r²SCAN+rVV10, in our DFT code (1 atoms): 11 s on 8 vCPUs (AMD EPYC).", "the guest's own crystal, relaxed in PBEsol, in our DFT code (1 atoms): 8 s on 8 vCPUs (AMD EPYC)."]}